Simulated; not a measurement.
{"formula": "SrCaSb2As2", "space_group": "Pm", "property": "Bader charges", "method": {"name": "r²SCAN+rVV10, with Bader's analysis of the density", "program": "our DFT code", "known_error": "In our tests on over 100 crystals, our DFT code's and VASP's mean charges of an element differed by 0.01 e in the median, and by about 0.3 e at most, in perchlorates, where our DFT code's match a calculation with all the electrons."}, "notes": ["Sites are numbered by element in the order of the structure's list, and are given only where an element's atoms differ by 0.05 e or more.", "A Bader charge is not an oxidation state: in a salt it's usually smaller, and in an alloy it also counts how the atoms share the space.", "Our own script averages the atoms' charges, and gives any maximum of the density on a bond between two like atoms of a non-metal or metalloid to those atoms.", "Electrons between the atoms, as in an electride, count as an atom's unless the density has a maximum there.", "The values leave out spin–orbit coupling."], "structure": {"cell": {"a": 4.391, "b": 4.234, "c": 8.996, "beta": 102.86}, "sites": [["Sr", "1a", 0, 0, 0], ["Ca", "1b", 0.1766, 0.5, 0.3923], ["Sb", "1a", 0.3685, 0, 0.7016], ["Sb", "1b", 0.7999, 0.5, 0.6718], ["As", "1a", 0.6284, 0, 0.2881], ["As", "1b", 0.5605, 0.5, 0.129]], "relaxed_in": "r²SCAN+rVV10", "starting_structure": "a calculated one from the Open Quantum Materials Database"}, "values": {"mean_charges_e": {"Sr": 1.4, "Ca": 1.42, "Sb": -0.54, "As": -0.87}, "charges_of_unlike_sites_e": {"As1": -0.82, "As2": -0.92}, "mean_basin_volumes_Å3": {"Sr": 19.5, "Ca": 14.5, "Sb": 34.2, "As": 30.3}}, "ground_state": {"method": "r²SCAN+rVV10", "program": "our DFT code", "energy_above_hull_meV_per_atom": 31, "magnetic_order": "none"}, "run_times": {"this_property": ["Our DFT code, r²SCAN+rVV10 single point with Bader charges (6 atoms, 600 k-points): 15 s on 16 vCPUs (AMD EPYC)."]}}